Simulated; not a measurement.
{"material": "amorphous Ti₅₉Si₄₁ oxide", "family": "optical oxide films and glasses", "design": {"base": "Ti", "second": "Si", "second_percent": 41, "third": null, "third_percent": 0, "fourth": null, "fourth_percent": 0}, "nominal_atomic_percent": {"O": 66.67, "Si": 13.67, "Ti": 19.67}, "method": "The learned potential PET-MAD-S 1.6 cooled 6 melts of about 102 atoms (starting temperature 3500 to 4100 K) at 76 to 91 K/ps, with its pressure corrected to DFT's, to 45% of their starting temperature, and then to 300 K in a few ps. r²SCAN+rVV10 then relaxed each glass's atoms and volume at 0 K. Springs kept the hot anions from pairing. So fast a quench leaves more disorder than a real glass has, and the composition may really crystallise or unmix. VASP then calculated the cells in r²SCAN+rVV10 at one k-point, without spin. A cell counts as relaxed if no force is over 0.15 eV/Å. A learned potential proposes how the ions follow a strain or a field, and directions in which it slides are pinned. That can leave one cell's modulus a fifth too high. The moduli are Voigt's averages, an upper bound. Neighbours are counted within 1.32 times the cation's usual distance to its three nearest anions, and their means are over the cations. The mean bond length averages each kind of bond's median. The formation energy is from the elements' crystals and molecules, whose runs had their own cutoff and k-meshes, with no correction. The electrons' responses are plain r²SCAN's. The spectrum is of independent electrons on a finer mesh, with the empty bands raised by HSE06's shift. Tauc's line is fitted where α is 30,000 to 200,000 per cm, and no gap is given where it ends well below the cells' lowest transitions. The index is at 633 nm, from ε∞ in a finite field, with that spectrum's dispersion.", "check_against_measurements": {"summary": "Against measurements on dense films and bulk glasses of oxides and oxynitrides, this method's mean error, and its root-mean-square error in a change, were: density 1% low and 5% (45 cases); Young's modulus 18% low and 21% (29 cases); index 1% high and 3% (34 cases); dielectric constant κ 3% low and 37% (76 cases); Tauc gap 13% low and 23% (31 cases, and 1 with no value). Over amorphous materials of all sorts, they were 1% high and 2% for 50 bond lengths, and 1% high and 13% for 53 coordination numbers. No formation energy or thermal conductivity was compared.", "properties": {"density": {"bar": "met", "least_change_taken_as_resolved": "12%"}, "Young's modulus": {"bar": "missed, with an error in a change of 21% (23% among films), against a bar of 11% and 64% for predicting no change", "least_change_taken_as_resolved": "26%"}, "refractive index": {"bar": "missed, with an error in a change of 4.1% among films, against a bar of 3.5% and 19% for predicting no change", "least_change_taken_as_resolved": "7%"}, "dielectric constant κ": {"bar": "missed, with an error in a change of 37% (45% among films), against a bar of 15% and 90% for predicting no change", "least_change_taken_as_resolved": "57%"}, "Tauc gap": {"bar": "missed, with an error in a change of 23%, against a bar of 9% and 39% for predicting no change", "least_change_taken_as_resolved": "26%"}, "mean bond length": {"bar": "missed, with an error in a change of 2.7% among films, against a bar of 2% and 22% for predicting no change", "least_change_taken_as_resolved": "4%"}, "mean coordination number": {"bar": "missed, with an error in a change of 13% (15% among films), against a bar of 10% and 69% for predicting no change", "least_change_taken_as_resolved": "17%"}}}, "density_g_per_cm3": {"mean": 3.016, "standard_error": 0.023, "cells": 6}, "youngs_modulus_gpa": {"mean": 77.321, "standard_error": 2.932, "cells": 6}, "refractive_index": {"mean": 1.927, "standard_error": 0.01, "cells": 4}, "static_dielectric_constant": {"mean": 11.235, "standard_error": 0.531, "cells": 4}, "tauc_gap_ev": {"mean": 4.454, "standard_error": 0.054, "cells": 4}, "mean_coordination": {"mean": 4.631, "standard_error": 0.056, "cells": 6}, "mean_bond_length_angstrom": {"mean": 1.788, "standard_error": 0.008, "cells": 6}, "formation_energy_ev_per_atom": {"mean": -3.126, "standard_error": 0.005, "cells": 6}, "reuss_lower_bound_on_youngs_modulus_gpa": 66.585, "neighbours": {"O": {"Si": {"number": 0.82, "median_distance_angstrom": 1.624}, "Ti": {"number": 1.495, "median_distance_angstrom": 1.877}}, "Si": {"O": {"number": 4.012, "median_distance_angstrom": 1.624}}, "Ti": {"O": {"number": 5.058, "median_distance_angstrom": 1.877}}}, "spectrum": {"note": "Near and below the gap it includes the defect states that so fast a quench leaves.", "photon_energy_ev": [3.5, 4.0, 4.5, 5.0, 5.5, 6.0, 6.5, 7.0, 7.5], "epsilon_2": [0.0, 0.001, 0.05, 0.959, 2.834, 3.879, 3.959, 3.549, 3.252]}, "notes_on_the_results": {"remarks": ["HSE06's highest filled and lowest empty levels at Γ, which may be a defect's, lie 4.34, 4.47, 4.07, 4.52 eV apart in the cells. It puts the six levels on each side of the gap 1.25 eV further apart, on average, than r²SCAN does.", "Tauc's line is fitted to the cells' mean r²SCAN spectrum of independent electrons, raised by that much, where α is 30,000 to 200,000 cm⁻¹. α first reaches 10,000 cm⁻¹ at 4.60 eV and 100,000 cm⁻¹ at 5.05 eV.", "The cells' own indices are 1.922, 1.947, 1.939, 1.903, and those cells' mean density is 3.018 g/cm³."]}, "run_times": ["melt and quench on the learned potential PET-MAD-S 1.6 (with VASP's single points, to correct its pressure), 6 runs (99 to 102 atoms): 6,493 to 9,279 s each on 4 vCPUs (AMD EPYC).", "r²SCAN+rVV10 relaxation in VASP, 6 runs (99 to 102 atoms): 266 to 2,170 s each on 16 vCPUs (AMD EPYC, Intel Xeon).", "r²SCAN response to a field in VASP, 4 runs (102 atoms): 2,066 to 2,702 s each on 16 vCPUs (AMD EPYC).", "r²SCAN response to a field in VASP (again, by damped steps, as the Born charges had missed their sum rule), 3 runs (102 atoms): 1,413 to 3,300 s each on 16 vCPUs (AMD EPYC, Intel Xeon).", "r²SCAN+rVV10 force constants in VASP, 4 runs (102 atoms): 668 to 1,151 s each on 16 vCPUs (AMD EPYC, Intel Xeon).", "r²SCAN+rVV10 elastic constants in VASP, 6 runs (99 to 102 atoms): 997 to 2,091 s each on 16 vCPUs (AMD EPYC, Intel Xeon).", "HSE06 levels in VASP, 4 runs (102 atoms): 197 to 332 s each on 16 vCPUs (AMD EPYC, Intel Xeon).", "r²SCAN optical spectrum in VASP, 4 runs (102 atoms): 674 to 957 s each on 16 vCPUs (AMD EPYC)."]}